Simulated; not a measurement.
{"material": "amorphous GeO₂", "defect": "N in place of O", "method": "These results are calculated by density functional theory, in the hybrid HSE06 unless a key names another functional. The film is modelled by 6 periodic cells, with no surface, which were chosen from 11 for a low energy and a wide gap. First the learned potential PET-MAD-S 1.6 quenched them from the melt at about 60 K/ps, with springs to keep hot anions from pairing. r²SCAN then aged each by keeping whichever of over 100 local disturbances lowered it, and r²SCAN+rVV10 relaxed it to zero stress. Plain r²SCAN then relaxed its atoms once more. Each site is a random O atom of a cell. The film only relaxes about the defect, and isn't melted or annealed with it, so an impurity that was there during growth may be bonded otherwise. Our plane-wave PAW DFT code relaxed each charge at fixed volume and spin, first in r²SCAN (500 eV) from distorted starts and from the neighbouring charges' structures, and then in HSE06 (450 eV) from the best of those, at the k-point (¼, ¼, ¼), with Γ too for the band edges. Spin–orbit coupling and zero-point motion are left out. Charged cells have Kumagai and Oba's correction, and vertical levels that of Gake et al., both in our own code, with the film's dielectric constants from perturbation theory in r²SCAN, at Γ in one to three of its cells.", "known_error": "In our tests, mostly on vacancies, H and main-group guests in oxides and nitrides, a site's thermodynamic level in HSE06 moved by 0.05 eV in VASP at the same structures (root mean square), by 0.2 in a cell four times as large, and by 0.2 with 60% more starts, which moved a mean of six sites by 0.1. Most hardly moved, and a few by 1 eV or more. Those starts moved HSE06's vertical levels by 0.4 eV, and formation energies in both HSE06 and r²SCAN by 0.2, apart from two sites in Si₃N₄. Where we compared them, HSE06's gaps of such cells lay from about 1.5 eV under measured ones (SiO₂ and AlN) to about 1 over (Nb₂O₅), so whether a level near an edge is in a real film's gap isn't settled.", "check_against_measurements": "In HSE06, eleven vertical levels in amorphous oxides were 0.9 eV from measured absorption, photoemission and detrapping energies (root mean square), which misses our bar of 0.6, though an absorption also has the attraction that these leave out. The error in a change was 1.2 eV, against 2.1 for predicting none. HSE06's thermodynamic levels in two silicate glasses failed against redox potentials in melts: under 80% of pairs were in order, and changes were worse than predicting none. A melt compensates each charge and these cells don't, and the errors follow the defect's charge, by about 1 eV for each unit.", "definitions": "A level is the Fermi level at which two relaxed charges are equal in energy, whatever barrier lies between them. A vertical level keeps the atoms of its first charge, and has no attraction between electron and hole. Each method's edges are its own highest filled and lowest empty levels of the same cell with nothing added. They can be tail states, and they and the film's own traps can lie on the miscoordinated atoms that a fast quench leaves. U is the level at which a charge gains an electron less that at which it loses one. It is given only at sites where every carrier is on or beside the defect, so its mean needn't be the difference of the mean levels. A carrier counts as spread if under about half of it lies in a sphere of 15 atoms' volume. So small a cell can't hold a shallow, hydrogen-like state. A state with no unpaired electron is spin-restricted. Each method has its own state of each charge, which is the lowest that it found, except that one with a spread carrier has to be 0.7 eV lower to count, and one with a carrier trapped elsewhere 0.5 eV. Charges that weren't tried can be lower, as the film itself can trap further carriers. A bond is any contact within 0.45 Å of the covalent radii's sum that no third atom bridges at over 80°. Formation energies have the Fermi level at the method's own valence edge, and exchange atoms with N₂ molecules and O₂ molecules. They leave out what the glass itself gained, where undoing the defect shows a gain. An atom's spin or share is that in its Voronoi cell.", "charges_tried": ["+1", "0", "−1"], "site": "4 of 6", "place_angstrom": [1.66, 3.67, 3.96], "bonds_of_the_O_that_was_there_in_r2scan": "Ge at 1.72, Ge at 1.74 Å", "the_host_cells_atoms_by_number_of_bonds_in_r2scan": {"Ge": {"4": 35, "5": 1}, "O": {"2": 71, "3": 1}}, "structure_before_relaxing_made_from_the_r2scan_host": {"lattice_angstrom": [[11.869, 0.055, -0.05], [0.055, 12.059, -0.165], [-0.05, -0.165, 12.231]], "positions_angstrom": {"Ge1": [2.55, 2.88, 2.69], "Ge2": [0.16, 8.13, 9.55], "Ge3": [2.22, 9.86, 6.77], "Ge4": [2.23, 8.12, 4.3], "Ge5": [9.19, 2.96, 6.04], "Ge6": [11.21, 7.44, 3.66], "Ge7": [11.16, 3.97, 8.07], "Ge8": [5.9, 1.23, 11.0], "Ge9": [8.82, 8.25, 9.52], "Ge10": [4.68, 5.85, 8.45], "Ge11": [6.89, 10.37, 10.67], "Ge12": [6.5, 4.24, 6.69], "Ge13": [1.86, 4.73, -0.04], "Ge14": [11.54, 9.73, 1.49], "Ge15": [11.7, 7.22, 0.14], "Ge16": [7.9, 3.45, 0.23], "Ge17": [6.11, 8.48, 0.77], "Ge18": [5.13, 2.55, 4.39], "Ge19": [2.1, 11.96, 1.6], "Ge20": [2.7, 9.53, 9.87], "Ge21": [6.92, 7.27, 6.94], "Ge22": [1.34, 5.29, 4.46], "Ge23": [8.05, 2.07, 3.3], "Ge24": [4.08, 11.91, 5.46], "Ge25": [1.48, 6.04, 7.77], "Ge26": [4.33, 10.14, 2.8], "Ge27": [8.66, 8.74, 4.87], "Ge28": [9.0, 0.45, 7.82], "Ge29": [9.6, 11.22, 3.54], "Ge30": [2.97, 0.39, 11.22], "Ge31": [4.07, 6.73, 11.26], "Ge32": [6.05, 11.85, 8.08], "Ge33": [10.84, 10.35, 6.32], "Ge34": [8.56, 6.64, -0.04], "Ge35": [0.94, 2.29, 9.94], "Ge36": [9.85, 2.2, 10.27], "O37": [4.37, 1.22, 11.84], "O38": [3.28, 5.21, 11.53], "O39": [9.49, 7.68, 3.72], "O40": [2.87, 8.48, 5.87], "O41": [5.21, 7.05, 7.27], "O42": [9.08, 0.69, 3.06], "O43": [11.48, 9.03, -0.09], "O44": [8.48, 9.67, 10.5], "O45": [2.34, 1.27, 9.86], "O46": [1.59, 5.37, 6.18], "O47": [4.82, 11.51, 6.96], "O48": [8.25, 10.3, 4.19], "O49": [10.06, 11.11, 7.69], "O50": [2.01, 1.22, 2.9], "O51": [0.86, 10.82, 2.06], "O52": [10.17, 6.46, 0.57], "O53": [7.54, 5.65, 6.63], "O54": [7.71, 5.16, 0.26], "O55": [5.86, 9.32, 11.59], "O56": [7.14, 8.13, 5.43], "O57": [6.97, 11.96, 11.39], "O58": [2.97, 5.57, 8.55], "O59": [11.41, 1.43, 10.43], "O60": [11.81, 8.03, 2.08], "O61": [10.42, 8.44, 8.9], "O62": [5.25, 6.39, 10.01], "O63": [7.65, 2.96, 6.9], "O64": [6.16, 10.44, 9.09], "O65": [4.88, 11.04, 4.17], "O66": [0.99, 5.97, 0.82], "O67": [6.55, 1.58, 4.04], "O68": [5.6, 1.16, 9.27], "O69": [3.53, 10.83, 10.68], "O70": [0.2, 6.82, 10.7], "O71": [10.42, 4.11, 6.49], "O72": [7.63, 2.86, 1.83], "O73": [0.49, 8.37, 4.62], "O74": [2.22, 3.44, 1.09], "O75": [8.57, 6.8, 10.47], "O76": [0.52, 10.03, 7.06], "O77": [4.27, 3.02, 2.95], "O78": [3.05, 8.03, 10.7], "O79": [5.58, 4.02, 5.22], "O80": [4.06, 1.57, 5.38], "O81": [1.22, 7.71, 8.17], "O82": [4.9, 7.24, 0.55], "O83": [5.77, 9.34, 2.24], "O84": [9.91, 8.88, 6.08], "O85": [9.36, 2.65, 11.87], "O86": [0.59, 2.75, 8.27], "O87": [3.69, 11.22, 1.59], "O88": [1.74, 0.5, 0.17], "O89": [2.48, 11.26, 5.71], "O90": [5.43, 4.32, 8.06], "O91": [10.85, 11.23, 4.78], "O92": [9.81, 1.43, 6.62], "O93": [7.74, 8.15, 8.17], "O94": [8.78, 1.07, 9.45], "O95": [2.99, 9.04, 3.05], "O96": [2.46, 6.46, 3.79], "O97": [8.94, 3.17, 4.34], "O98": [7.73, 7.87, 0.89], "O99": [10.05, 10.32, 2.1], "O100": [0.96, 9.63, 10.01], "O101": [9.92, 3.64, 9.26], "O102": [11.85, 5.51, 8.38], "O103": [7.47, 12.08, 7.09], "O104": [0.98, 3.76, 10.89], "O105": [3.17, 9.77, 8.22], "O106": [11.57, 5.76, 3.92], "O107": [6.6, 2.77, 11.36], "N108": [1.66, 3.67, 3.96]}}, "gap_in_hse06_ev": 5.14, "gap_in_r2scan_ev": 3.87, "levels": [{"charges": "+1/0", "above_valence_edge_in_hse06_ev": 0.83, "below_conduction_edge_in_hse06_ev": 4.31, "above_valence_edge_in_r2scan_ev": 0.01}, {"charges": "0/−1", "above_valence_edge_in_hse06_ev": 3.03, "below_conduction_edge_in_hse06_ev": 2.11, "above_valence_edge_in_r2scan_ev": 2.14}], "vertical_levels": [{"from_charge": "+1", "to_charge": "0", "above_valence_edge_in_hse06_ev": 2.6, "below_conduction_edge_in_hse06_ev": 2.54}, {"from_charge": "0", "to_charge": "−1", "above_valence_edge_in_hse06_ev": 4.33, "below_conduction_edge_in_hse06_ev": 0.81}, {"from_charge": "−1", "to_charge": "0", "above_valence_edge_in_hse06_ev": 1.79, "below_conduction_edge_in_hse06_ev": 3.34}], "u_by_charge_in_hse06_ev": {"0": 2.2}, "states_in_hse06": [{"charge": "+1", "unpaired_electrons": 2, "carriers": "on or beside the defect", "lowest_of_the_charges_tried_at_fermi_levels": "below 0.83 eV", "formation_energy_in_hse06_ev": 3.88, "formation_energy_in_r2scan_ev": 4.6, "correction_included_in_hse06_ev": 0.31, "bonds_of_the_added_N": "Ge at 1.91, Ge at 1.95 Å", "atoms_with_most_spin": [{"atom": "N108", "spin": 1.86}], "other_minima": [{"uncorrected_energy_over_this_in_hse06_ev": 0.04, "unpaired_electrons": 0}], "unpaired_electrons_tried_in_either_method": [0, 2], "starts": {"HSE06": 2, "r²SCAN": 12}, "largest_force_ev_per_angstrom": 0.027, "relaxed_positions_of_atoms_that_moved_over_0.15_angstrom": {"Ge1": [2.71, 2.72, 2.49], "Ge22": [1.26, 5.42, 4.63], "O46": [1.6, 5.23, 6.29], "O47": [4.73, 11.76, 7.04], "O65": [4.9, 10.95, 4.29], "O72": [7.7, 3.0, 1.91], "O80": [4.02, 1.56, 5.18], "O107": [6.51, 2.77, 11.52], "N108": [1.77, 3.77, 3.83]}}, {"charge": "0", "unpaired_electrons": 1, "carriers": "on or beside the defect", "lowest_of_the_charges_tried_at_fermi_levels": "above 0.83 eV and below 3.03 eV", "formation_energy_in_hse06_ev": 4.71, "formation_energy_in_r2scan_ev": 4.61, "bonds_of_the_added_N": "Ge at 1.80, Ge at 1.83 Å", "atoms_with_most_spin": [{"atom": "N108", "spin": 0.93}], "unpaired_electrons_tried_in_either_method": [1], "starts": {"HSE06": 1, "r²SCAN": 13}, "largest_force_ev_per_angstrom": 0.029, "relaxed_positions_of_atoms_that_moved_over_0.15_angstrom": {"N108": [1.49, 3.55, 4.08]}}, {"charge": "−1", "unpaired_electrons": 0, "lowest_of_the_charges_tried_at_fermi_levels": "above 3.03 eV", "formation_energy_in_hse06_ev": 7.74, "formation_energy_in_r2scan_ev": 6.75, "correction_included_in_hse06_ev": 0.3, "bonds_of_the_added_N": "Ge at 1.72, Ge at 1.74 Å", "unpaired_electrons_tried_in_either_method": [0], "starts": {"HSE06": 1, "r²SCAN": 7}, "largest_force_ev_per_angstrom": 0.04, "relaxed_positions_of_atoms_that_moved_over_0.15_angstrom": {"Ge1": [2.44, 2.87, 2.88], "O43": [11.27, 8.94, -0.14], "O46": [1.38, 5.99, 6.05], "O47": [4.97, 11.3, 6.86], "O49": [10.18, 11.21, 7.69], "O51": [0.83, 10.77, 1.86], "O58": [2.96, 5.51, 8.38], "O65": [4.81, 11.16, 4.09], "O77": [4.24, 2.75, 2.93], "O80": [4.25, 1.58, 5.58], "O81": [1.27, 7.75, 8.36], "O89": [2.51, 11.37, 5.82], "N108": [1.76, 3.58, 4.32]}}]}